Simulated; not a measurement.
{"formula": "Sr2CrO4", "space_group": "Pnma", "property": "Bader charges", "method": {"name": "r²SCAN+U (U = 1 eV on Cr), with Bader's analysis of the density", "program": "our DFT code", "known_error": "In our tests on over 100 crystals, our DFT code's and VASP's mean charges of an element differed by 0.01 e in the median, and by about 0.3 e at most, in perchlorates, where our DFT code's match a calculation with all the electrons."}, "notes": ["Sites are numbered by element in the order of the structure's list, and are given only where an element's atoms differ by 0.05 e or more.", "A Bader charge is not an oxidation state: in a salt it's usually smaller, and in an alloy it also counts how the atoms share the space.", "Our own script averages the atoms' charges, and gives any maximum of the density on a bond between two like atoms of a non-metal or metalloid to those atoms.", "The remaining notes are on the crystal's structure and ground state.", "In our tests on oxides, the gap in r²SCAN with a U missed measured ones by 0.5 eV on average, and was about as often too wide as too narrow.", "r²SCAN+U can choose the wrong magnetic order, or give one to a crystal that really has none."], "caution": "The crystal's structure or ground state is in some doubt; see the notes after the results.", "values": {"mean_charges_e": {"Sr": 1.62, "Cr": 1.9, "O": -1.29}, "charges_of_unlike_sites_e": {"O1": -1.26, "O2": -1.31, "O3": -1.28}, "mean_basin_volumes_Å3": {"Sr": 17.0, "Cr": 8.2, "O": 15.5}}, "structure": {"cell": {"a": 7.212, "b": 5.728, "c": 10.095}, "sites": [["Sr", "4c", 0.0032, 0.25, 0.1977], ["Sr", "4c", 0.3578, 0.25, 0.9385], ["Cr", "4c", 0.2885, 0.25, 0.5788], ["O", "4c", 0.029, 0.25, 0.9306], ["O", "4c", 0.1799, 0.25, 0.4189], ["O", "8d", 0.1932, 0.501, 0.6525]], "relaxed_in": "r²SCAN+U (U = 1 eV on Cr)", "starting_structure": "a guess, made by putting other elements into another crystal's structure, and relaxing or resizing it with learned potentials"}, "ground_state": {"method": "r²SCAN+U", "program": "our DFT code", "energy_above_hull_meV_per_atom": 27, "magnetic_order": "ferromagnetic", "kind_of_order_is_decided_in_this_method": false}, "notes_on_the_results": {"notes": ["The remaining notes are on the crystal's structure and ground state.", "The crystal lies 27 meV per atom above another structure of this formula, a measured one (COD 1539958) in space group Pna2_1.", "The magnetic order is undecided, since the lowest states are too close to rank with confidence.", "The gap depends on the order: in r²SCAN+U and on the same k-points, another state, with opposed spins and no net moment, has a gap that is 0.19 eV wider."]}, "run_times": {"this_property": ["Our DFT code, r²SCAN+U single point with Bader charges (28 atoms, 126 k-points, spin-polarised): 1.8 min on 16 vCPUs (Intel Xeon)."]}}